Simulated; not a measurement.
{"formula": "ScCu4Zn2", "space_group": "I4/mmm", "property": "Bader charges", "method": {"name": "r²SCAN, with Bader's analysis of the density", "program": "our DFT code", "known_error": "In our tests on over 100 crystals, our DFT code's and VASP's mean charges of an element differed by 0.01 e in the median, and by about 0.3 e at most, in perchlorates, where our DFT code's match a calculation with all the electrons."}, "notes": ["A Bader charge is not an oxidation state: in a salt it's usually smaller, and in an alloy it also counts how the atoms share the space.", "Our own script averages the atoms' charges, and gives any maximum of the density on a bond between two like atoms of a non-metal or metalloid to those atoms.", "Electrons between the atoms, as in an electride, count as an atom's unless the density has a maximum there."], "structure": {"cell": {"a": 6.272, "c": 4.841}, "sites": [["Sc", "2a", 0, 0, 0], ["Cu", "8h", 0.3075, 0.3075, 0], ["Zn", "4d", 0, 0.5, 0.25]], "relaxed_in": "r²SCAN", "starting_structure": "a calculated one from the Alexandria database"}, "values": {"mean_charges_e": {"Sc": 1.6, "Cu": -0.44, "Zn": 0.08}, "mean_basin_volumes_Å3": {"Sc": 11.2, "Cu": 14.6, "Zn": 12.8}}, "ground_state": {"method": "r²SCAN", "program": "our DFT code", "energy_above_hull_meV_per_atom": 31, "magnetic_order": "none"}, "notes_on_the_results": {"notes": ["The remaining notes are on the crystal's structure and ground state.", "The crystal's relaxation began in space group C2/m with 7 atoms in the primitive cell, and ended within 0.03 Å of the higher symmetry of space group I4/mmm."]}, "run_times": {"this_property": ["Our DFT code, r²SCAN single point with Bader charges (7 atoms, 10×10×10 k-mesh): 22 s on 4 vCPUs (AMD EPYC)."]}}